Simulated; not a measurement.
{"formula": "FeTiIrO6", "space_group": "P-31c", "property": "plasma frequency and Fermi velocity", "method": {"name": "r²SCAN+U (U = 2.5 eV on Fe and 1.4 eV on Ti)", "program": "The DFT code and BoltzTraP2 26.3.1", "known_error": "In our tests on 28 metals, its plasma frequencies missed the measured ones by 13% in the median and were mostly too high, most of all in the magnets Fe and FeSn, at 1.7 and 2.6 times the measured."}, "notes": ["BoltzTraP2 interpolated the bands from 884 irreducible k-points. The sums over the Fermi surface are at 300 K, without spin–orbit coupling. The plasma frequency is Drude's, unscreened. All electrons are taken to have one mean free path λ, which isn't calculated. Correlations that make electrons heavier are left out.", "These figures depend on the U, and this method can leave a real Mott insulator metallic.", "These are the figures of the magnetic order that is given, and can change much with that order.", "The remaining notes are on the crystal's structure and ground state.", "The magnetic orders were compared without spin–orbit coupling, which is strong on Ir, and can change which is lowest.", "r²SCAN+U can choose the wrong magnetic order, or give one to a crystal that really has none."], "caution": "The crystal's structure or ground state is in some doubt; see the notes after the results.", "values": {"plasma_frequency_eV": 0.98, "rms_fermi_velocity_1e5_m_per_s": 1.14, "resistivity_times_mean_free_path_1e-16_ohm_m2": 64.5, "lowest_plasma_frequency_eV": 0.88, "highest_plasma_frequency_eV": 1.03, "resistivity_times_mean_free_path_along_best_axis_1e-16_ohm_m2": 62.4, "resistivity_times_mean_free_path_along_worst_axis_1e-16_ohm_m2": 69.1, "spin_polarisation_of_current_percent": 100}, "structure": {"cell": {"a": 4.965, "c": 8.809}, "sites": [["Fe", "2b", 0, 0, 0], ["Ti", "2c", "1/3", "2/3", 0.25], ["Ir", "2d", "2/3", "1/3", 0.25], ["O", "12i", 0.001, 0.3392, 0.1286]], "relaxed_in": "r²SCAN+U (U = 2.5 eV on Fe and 1.4 eV on Ti)", "starting_structure": "a calculated one from the Alexandria database"}, "ground_state": {"method": "r²SCAN+U", "program": "dft", "energy_above_hull_meV_per_atom": 97, "magnetic_order": "ferrimagnetic"}, "notes_on_the_results": {"notes": ["The plasma frequency is 1.03 eV in the ab plane and 0.88 along c, with a root mean square of 0.98.", "The resistivity times λ is 62.4 × 10⁻¹⁶ Ω m² in the ab plane and 69.1 along c, with a harmonic mean of 64.5.", "The mean plasma frequency is 0.98 eV for the majority spin and 0.00 eV for the minority spin, which add in squares. In these sums the two spins have 0.30 and 0.00 states per eV and atom. With one relaxation time, the current's spin polarisation is 100%, in favour of the majority spin.", "The remaining notes are on the crystal's structure and ground state.", "The Ir ions lie on a symmetry axis and, by a rough count from the net moment, may have their d level partly filled, and no run started from a Jahn–Teller distortion that alternates from ion to ion. So r²SCAN+U could have missed a gap that needs such a distortion, or an order of the orbitals or charges.", "The crystal comes out as a metal with its U, which suits insulators: a U favours moments, and an order of charges or orbitals that would open a gap can be missed.", "Spin–orbit coupling takes the ground state's density of states at the Fermi level from 0.31 to 0.19 per eV per atom."]}, "run_times": {"this_property": ["r²SCAN+U single point with band energies, 8 runs (18 atoms, 600 k-points, spin-polarised): from 13 s (bands at 72 k-points) to 2.0 min (bands at 320 k-points) on 16 vCPUs, summing to 6.3 min.", "BoltzTraP2, band interpolation and Boltzmann transport, 4 runs (18 atoms, 8 bands): from 3 s (72 irreducible k-points) to 7 s (884 irreducible k-points) on 4 vCPUs (Intel Xeon), summing to 17 s.", "Together these used 1.7 vCPU-hours."]}}